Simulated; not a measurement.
{"formula": "ThRuHg", "space_group": "Cmcm", "property": "Mössbauer parameters", "of": {"nucleus": "99Ru"}, "method": {"name": "r²SCAN", "program": "dft", "known_error": "In our tests its isomer shifts missed 11 measured ones by 0.06 mm/s on average, of a range of 1.9."}, "notes": ["The parameters are for atoms at rest. Velocities are for the γ ray of 89.4 keV. The coupling is eQVzz, for the excited level's tabulated quadrupole moment Q of +231 mb (Stone, IAEA, INDC(NDS)-0833, 2021).", "The isomer shift is against Ru metal, from the density at the nucleus by a straight line that is fitted to the measured shifts of 11 sites. Four of those are complex ions, which we calculated in salts of our own choice. We haven't compared this nucleus's calculated couplings with measured ones.", "Spin–orbit coupling is left out, which can move the gradients at and beside Th and Hg. In our tests it moved some heavy elements' by next to nothing, and Bi's in Bi₂Se₃ by over half."], "values": {"sites": {"Ru": {"isomer_shift_mm_per_s": -0.13, "quadrupole_coupling_mm_per_s": -0.92, "Vzz_1e21_V_per_m2": -11.9, "asymmetry": 0.26, "Vzz_axis": "along b (towards a neighbouring Hg)"}}}, "structure": {"cell": {"a": 3.825, "b": 18.115, "c": 3.912}, "sites": [["Th", "4c", 0, 0.0906, 0.25], ["Ru", "4c", 0, 0.4405, 0.25], ["Hg", "4c", 0, 0.2872, 0.25]], "relaxed_in": "r²SCAN", "starting_structure": "a calculated one from the Alexandria database"}, "ground_state": {"method": "r²SCAN", "program": "dft", "energy_above_hull_meV_per_atom": 0, "magnetic_order": "none"}, "notes_on_the_results": {"notes": ["By Löwdin's projections, Ru's d orbitals hold 7.53 electrons, and dxy + dx²−y² − (dxz + dyz)/2 − dz² is +0.09, with z along the axis of Vzz. These counts move charge from anions to cations, so they compare only between sites with like neighbours, and to about 0.03 electron. A positive imbalance makes Vzz more positive, but uneven p orbitals, which aren't counted, often outweigh it."]}, "run_times": {"this_property": ["r²SCAN single point with electric field gradients, 2 runs (6 atoms): 21 s (1,512 k-points) and 44 s (3,000 k-points) on 16 vCPUs (Intel Xeon).", "r²SCAN single point (6 atoms, 630 k-points): 44 s on 4 vCPUs (Intel Xeon).", "Together these used 20 vCPU-minutes."]}}